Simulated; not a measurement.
{"formula": "Ba3TiS5", "space_group": "I4/mcm", "property": "point defect", "of": {"defect": "Al on Ti's site"}, "method": {"name": "HSE06 supercell at one k-point, with the atoms held where r²SCAN+rVV10 left them after a search in PBEsol, and corrected for its size", "program": "VASP 6.6.1, with our DFT code for the band gap and the permittivities, and pydefect 0.10.1 for the correction", "known_error": "Only two deep acceptors' levels were checked, which were 0.06 and 0.13 eV deeper than measured; it binds localised holes less deeply than our study in r²SCAN, by up to 2 eV in the widest gaps."}, "notes": ["Charges from +1 to −1 were calculated, in a supercell of 72 atoms whose images lie 11.9 Å apart. There, at one mean-value k-point, away from Γ, VASP relaxed nine defect structures with PBEsol, and then, with r²SCAN+rVV10, the best at each charge that the defect held. A relaxation stops, often at its first step in the second functional, once it is predicted to gain under 4 meV more in the first or 8 meV in the second, and that gain is counted. One that runs out of steps may have up to 50 meV left. The size correction (after Kumagai and Oba) uses a static permittivity of 14 to 24 by axis.", "Only the nearest neighbours are listed, so longer bonds may be left out.", "A shallow level's depth isn't the hybrid's own, since the model takes its mass and permittivity from the study in r²SCAN.", "The remaining notes are on the crystal's structure and ground state.", "The gap in r²SCAN+rVV10 is typically 20 to 30% too narrow, by our tests."], "values": {"host_band_gap_eV": 2.21, "stable_charges": [0, -1], "further_charges_may_be_stable": true, "transition_levels": [{"charges": "0/-1", "above_valence_band_eV": 0.03, "below_conduction_band_eV": 2.17, "kind": "shallow acceptor"}]}, "structure": {"cell": {"a": 8.421, "c": 13.869}, "sites": [["Ba", "4a", 0, 0, 0.25], ["Ba", "8h", 0.1612, 0.6612, 0], ["Ti", "4b", 0, 0.5, 0.25], ["S", "4c", 0, 0, 0], ["S", "16l", 0.1492, 0.6492, 0.3478]], "relaxed_in": "r²SCAN+rVV10", "starting_structure": "a measured one from the Crystallography Open Database"}, "ground_state": {"method": "r²SCAN+rVV10", "program": "our DFT code", "energy_above_hull_meV_per_atom": 0, "magnetic_order": "none"}, "notes_on_the_results": {"notes": ["VASP then ran HSE06 on three of the defect's structures and on the perfect cell, with the atoms held. Those are the states that were stable in r²SCAN or might become so, and the hybrid hasn't tested any other charge. The valence-band top is the perfect cell's highest level, moved by r²SCAN's step from its k-point to the true top, and the gap of 2.2 eV is HSE06's by our DFT code.", "As the Fermi level rises through the gap, the defect's charge goes from 0 to −1. (0/−1) is shallow: no deeper state of its hole was found, and a hydrogen-like model with a calculated band mass of 0.66 free-electron masses binds it by roughly 0.034 eV. No positive state was found to be stable in the gap (but no starting structure put a second hole into the first one's distortion).", "Counting from the valence-band top, the study from r²SCAN+rVV10's energies, in the same gap, has (0/−1) at 0.22 eV. That study's energy at a charge of 0 isn't plain r²SCAN's, whose self-interaction tends to spread a carrier. The trapped hole's energy is taken from its orbital, as calculated in the same structure without that carrier.", "At a charge of −1, it has 4 S at 2.23 Å, where Ti had 4 S at 2.24 Å."]}, "run_times": {"this_property": ["Our DFT code, r²SCAN single point, 2 runs (18 atoms): 11 s (3×3×3 k-mesh) and 15 s (75 k-points) on 4 vCPUs (AMD EPYC).", "Our DFT code, r²SCAN single point with band energies (18 atoms, 3×3×3 k-mesh, bands at 38 k-points): 11 s on 16 vCPUs (AMD EPYC).", "Our DFT code, r²SCAN single point with band energies, 2 runs (18 atoms): 17 s (75 k-points, bands at 4 k-points) and 19 s (3×3×3 k-mesh, bands at 17 k-points) on 4 vCPUs (AMD EPYC).", "Our DFT code, HSE06 single point with band energies (18 atoms, 3×3×3 k-mesh, bands at 3 k-points): 1.9 min on 16 vCPUs (AMD EPYC).", "Our DFT code, r²SCAN DFPT Γ-point phonons, permittivity and Born charges with their ground state (18 atoms, 32 k-points, further k-points of its own for the field's response): 56 s on 16 vCPUs (AMD EPYC).", "pydefect, finite-size charge corrections, 15 runs: 2 to 5 s each on 4 vCPUs (AMD EPYC), summing to 47 s.", "Its runs, timed or not, include those on the perfect crystal, and the semilocal search for the defect's structures."]}}